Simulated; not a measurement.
{"formula": "EuAl2Ge", "space_group": "Pnma", "property": "magnetic ground state among collinear orders", "method": {"name": "r²SCAN", "program": "dft", "known_error": "On compounds whose moments are Eu's in our tests, it told rightly whether a magnet has a net moment or is an antiferromagnet in 40 of 65, gave a net moment to 25 of the 51 antiferromagnets, and gave moments to all 6 that have no magnetic order. Its competing phases and elements may have used one too. Put on one zero, their energies agreed within 0.13 meV per atom in nine of ten, but about one magnetic run in fifty ended in another state."}, "notes": ["The moments are spins alone, and a site's is that within a sphere whose radius is about 0.4 of its atom's shortest bond.", "r²SCAN puts Eu's filled 4f levels too high, which narrows the gap of a compound of divalent Eu or closes it, and its volume can be 5% too small.", "r²SCAN can choose the wrong magnetic order in a metal."], "caution": "Some of these results are doubtful; see the notes after them.", "structure": {"cell": {"a": 7.215, "b": 4.284, "c": 11.174}, "sites": [["Eu", "4c", 0.1458, 0.25, 0.1401], ["Al", "4c", 0.0273, 0.25, 0.6569], ["Al", "4c", 0.1496, 0.25, 0.4373], ["Ge", "4c", 0.1728, 0.25, 0.8593]], "relaxed_in": "r²SCAN", "starting_structure": "a calculated one from the Materials Project"}, "values": {"magnetic_order": "antiferromagnetic", "kind_of_order_is_decided_in_this_method": false, "net_moment_μB_per_formula_unit": 0.0, "site_moments_μB": {"Eu": [6.82, -6.82]}, "list_of_orders": [{"order": "the ground state's order (spins opposed in none of the Eu–Eu pairs at 4.28 Å, none at 4.34 Å and half at 4.36 Å)", "energy_meV_per_magnetic_atom": -3.7}, {"order": "spins opposed in all of the Eu–Eu pairs at 4.28 Å, half at 4.34 Å and all at 4.36 Å", "energy_meV_per_magnetic_atom": -2.6}, {"order": "spins opposed in none of the Eu–Eu pairs at 4.28 Å, all at 4.34 Å and half at 4.36 Å", "energy_meV_per_magnetic_atom": -1.6}, {"order": "parallel spins", "energy_meV_per_magnetic_atom": 0}]}, "ground_state": {"method": "r²SCAN", "program": "dft", "energy_above_hull_meV_per_atom": 0}, "notes_on_the_results": {"notes": ["By their coarse meshes of k-points, the list's energies can be several meV off.", "The magnetic order is undecided, since the lowest states are too close to rank with confidence. One of them has a net moment of 7.0 μB per formula unit, and the values are for another. Spins are parallel out to 4.34 Å, and opposed in half of the Eu–Eu pairs at 4.36 Å and in half at 6.12 Å. The spins form alternating (101) layers, 1.7 to 2.6 Å apart.", "This is the lowest state found from ten collinear starts. The list's distances and energies, per Eu, are from rougher runs with fewer k-points, on the structure relaxed from parallel spins. With the full k-points, and relaxed only where that promised a gain, this state lies 3.6 meV per Eu below parallel spins. Relaxing this order promised next to no gain, so its structure is the one to which the parallel start relaxed. The list leaves out further states, from +3.5 up."]}}